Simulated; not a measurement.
{"formula": "Ag2IF·H2O", "space_group": "P2_1", "property": "effective masses", "method": {"name": "r²SCAN+rVV10 without spin–orbit coupling or phonons, as the bare bands' conductivity masses, averaged over each edge's carriers at 300 K", "program": "The DFT code and BoltzTraP2 26.3.1", "known_error": "In our tests against HSE06 with spin–orbit coupling, r²SCAN's mean masses were 8% off for the electrons of 12 semiconductors and 13% off for the holes of nine, which were mostly too light."}, "notes": ["A carrier's mass is the harmonic mean over directions.", "The distance to the next band is the least at one k-point, among the states within 0.1 eV of the edge.", "Spin–orbit coupling on its heavy atoms can change the masses markedly.", "The remaining notes are on the crystal's structure and ground state.", "r²SCAN+rVV10 puts Cu's and Ag's filled d levels too high, so such a compound's gap is typically 1 to 2 eV too narrow, and can close."], "caution": "The crystal's structure or ground state is in some doubt; see the notes after the results.", "values": {"electron_mass_mₑ": 0.27, "electron_masses_by_direction_mₑ": {"along b": 0.22, "at 10° from a": 0.23, "at 10° from the normal to the ab plane": 0.47}, "electron_density_of_states_mass_mₑ": 0.28, "effective_density_of_conduction_states_at_300_K_per_cm3": 3.8e+18, "conduction_bottom_at": "Γ", "distance_to_the_next_conduction_band_eV": 1.74, "hole_mass_mₑ": 0.93, "hole_masses_by_direction_mₑ": {"along b": 0.37, "at 4° from the normal to the bc plane": 2.4, "at 4° from c": 8.1}, "hole_density_of_states_mass_mₑ": 1.7, "effective_density_of_valence_states_at_300_K_per_cm3": 5.5e+19, "valence_top_at": "Γ", "distance_to_the_next_valence_band_eV": 0.24}, "structure": {"cell": {"a": 4.644, "b": 7.849, "c": 6.063, "beta": 97.61}, "sites": [["Ag", "2a", 0.0061, 0, 0.2868], ["Ag", "2a", 0.1017, 0.6342, 0.3007], ["O", "2a", 0.2345, 0.9861, 0.9726], ["H", "2a", 0.2818, 0.8639, 0.9545], ["H", "2a", 0.4196, 1.0525, 0.9953], ["I", "2a", 0.3369, 0.2991, 0.4769], ["F", "2a", 0.3086, 0.6642, -0.0289]], "relaxed_in": "r²SCAN+rVV10", "starting_structure": "a calculated one from the Materials Project"}, "ground_state": {"method": "r²SCAN+rVV10", "program": "dft", "energy_above_hull_meV_per_atom": 0, "magnetic_order": "none"}, "notes_on_the_results": {"notes": ["The remaining notes are on the crystal's structure and ground state.", "The crystal's relaxation moved far from the starting structure.", "The crystal's strongest bonds, judged by their lengths, formed layers before its relaxation, and now form a three-dimensional network."]}, "run_times": {"this_property": ["r²SCAN+rVV10 single point with band energies, 5 runs (14 atoms, 40 k-points): from 12 s (bands at 78 k-points) to 23 s (bands at 292 k-points) on 16 vCPUs (AMD EPYC), summing to 94 s.", "r²SCAN+rVV10 single point with band energies (14 atoms, 40 k-points, bands at 25 k-points): 18 s on 4 vCPUs (AMD EPYC).", "BoltzTraP2, band interpolation and Boltzmann transport (14 atoms, 4 bands, 619 irreducible k-points): 36 s on 4 vCPUs (AMD EPYC).", "Together these used 29 vCPU-minutes."]}}